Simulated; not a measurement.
{"formula": "LiSr3IrO6", "space_group": "C2/c", "property": "electronic permittivity and Born charges", "method": {"name": "HSE06 perturbation theory, with the ions held, on the structure from r²SCAN, in its magnetic order", "program": "dft", "known_error": "In our tests of HSE06 on 15 magnetic insulators, beside four in which it gave no value or didn't finish, the electronic permittivity was typically 6% from the measured one, and no crystal's mean error was much over 10%, except in two compounds of Eu, whose values were 20 and 51% too high, but no tested crystal had a moment on a 4d or 5d metal."}, "notes": ["The indices and the reflectance, at normal incidence, hold well below the gap and above the vibrations, and the polarisability is by Clausius and Mossotti's relation. A single permittivity is a mean over directions, and the single index and the reflectance follow from the mean electronic permittivity. The principal indices are listed lowest first, and the birefringence is their spread.", "Tensors have x along a and y in the plane of a and b, and a Born tensor is that of the atom at its site's listed position, with a row for each direction of the field. An element's sites are numbered in the structure's order.", "The structure's stability wasn't tested in HSE06.", "The values leave out spin–orbit coupling.", "The remaining notes are on the crystal's structure and ground state.", "The magnetic orders were compared without spin–orbit coupling, which is strong on Ir, and can change which is lowest.", "r²SCAN can choose the wrong magnetic order, or give one to a crystal that really has none."], "caution": "Some of these results are doubtful; see the notes after them.", "structure": {"cell": {"a": 9.163, "b": 9.646, "c": 6.757, "beta": 92.5}, "sites": [["Li", "4e", 0, 0.7391, 0.25], ["Sr", "4e", 0, 0.3924, 0.25], ["Sr", "8f", 0.1842, 0.0713, 0.3934], ["Ir", "4c", 0.25, 0.25, 0], ["O", "8f", 0.0721, 0.1524, 0.0553], ["O", "8f", 0.1297, 0.4138, 0.9137], ["O", "8f", 0.2264, 0.1843, 0.7184]], "relaxed_in": "r²SCAN", "starting_structure": "a calculated one from the Materials Project"}, "values": {"electronic_permittivity": 4.36, "refractive_index": 2.09, "principal_refractive_indices": [2.078, 2.083, 2.105], "birefringence": 0.026, "reflectance_below_the_gap": 0.124, "electronic_polarisability_Å3_per_formula_unit": 18.8, "electronic_permittivity_tensor": [[4.43, 0, -0.02], [0, 4.34, 0], [-0.02, 0, 4.32]], "born_charges_e": [{"site": "Li", "mean": 0.99, "tensor": [[1.34, 0, 0.6], [0, 0.61, 0], [0.49, 0, 1.02]]}, {"site": "Sr1", "mean": 2.64, "tensor": [[2.95, 0, -0.4], [0, 2.63, 0], [-0.36, 0, 2.33]]}, {"site": "Sr2", "mean": 2.66, "tensor": [[2.25, -0.29, -0.15], [-0.32, 2.9, -0.42], [-0.13, -0.24, 2.85]]}, {"site": "Ir", "mean": 4.71, "tensor": [[5.35, 0.71, -0.28], [0.56, 4.46, -0.34], [-0.24, -0.49, 4.32]]}, {"site": "O1", "mean": -2.42, "tensor": [[-3.34, -0.95, 0.5], [-0.82, -2.15, 0.15], [0.48, 0.3, -1.76]]}, {"site": "O2", "mean": -2.2, "tensor": [[-2.15, 0.78, -0.26], [0.78, -2.81, 0.49], [-0.28, 0.62, -1.63]]}, {"site": "O3", "mean": -2.22, "tensor": [[-1.58, -0.17, -0.04], [-0.07, -1.79, -0.65], [-0.01, -0.63, -3.3]]}]}, "ground_state": {"method": "r²SCAN", "program": "dft", "energy_above_hull_meV_per_atom": 0, "magnetic_order": "antiferromagnetic"}, "notes_on_the_results": {"notes": ["Where the gap without exact exchange is narrow or closed, as it is here, HSE06's electronic permittivity can be far off.", "The remaining notes are on the crystal's structure and ground state.", "The crystal's relaxation began in space group R-3c with 22 atoms in the primitive cell, and didn't keep that symmetry.", "Against the structure on which the magnetic orders were first compared, the lowest one's relaxation strains the crystal by up to 1.3% and shifts atoms by up to 0.11 Å.", "The ground state's band edges weren't searched for again with spin–orbit coupling, so its gap with that may be too wide.", "Without a U, the gap in r²SCAN of a compound with moments on an open d shell can be several times too narrow.", "By the formula's charges, its Ir has four 5d electrons, and in an octahedron spin–orbit coupling usually leaves such an ion with no moment (J = 0). So the real crystal may well have no moments on Ir, and no order of them. In our tests K₂OsBr₆ and Ba₂YIrO₆ kept their moments even with the coupling, though both are really non-magnetic (Warzanowski et al., doi:10.1103/PhysRevB.108.125120, 2023; and Hammerath et al., arXiv:1707.06027, 2017)."]}, "run_times": {"this_property": ["HSE06 single point (44 atoms, 16 k-points, spin-polarised): 2.1 min on 16 vCPUs (AMD EPYC).", "HSE06 DFPT permittivity and Born charges with their ground state (44 atoms, 16 k-points, further k-points of its own for the field's response, spin-polarised): 16 min on 32 vCPUs (AMD EPYC).", "Together these used 9.0 vCPU-hours."]}}